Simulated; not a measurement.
{"formula": "LaCuGa6", "space_group": "P4/mmm", "property": "relaxed structure and formation energy", "method": {"name": "r²SCAN", "program": "dft", "known_error": "On alloys and other crystals with few anions or none in our tests, it missed measured formation enthalpies by 0.05 eV per atom and volumes by 1.5% on average. Its competing phases and elements may have used one too. Put on one zero, their energies agreed within 0.13 meV per atom in nine of ten, but about one magnetic run in fifty ended in another state."}, "notes": ["A learned potential took the relaxation's first steps, and DFT finished it. No distortion of lower symmetry was looked for, except any that an order of spins or orbitals brings, so the crystal may be unstable against one.", "The hull is built from a list of measured and predicted phases of these elements, in the same method. Most of those were relaxed by a learned potential and then loosely by DFT, which in a few left the potential's cell as it was.", "In our tests the cohesive energies of 22 transition metals missed by 0.4 eV per atom on average, and a compound carries its elements' errors in proportion.", "The states at the Fermi level are averaged over about 0.1 eV.", "A label such as Ga1 counts that element's sites, in the structure's order.", "The formation energy is relative to double hcp La, fcc Cu and α-Ga.", "Our list of phases has no other structure of this formula, so none was compared."], "values": {"formation_energy_eV_per_atom": -0.433, "energy_above_hull_meV_per_atom": 0, "cohesive_energy_eV_per_atom": 3.54, "band_gap_eV": 0.0, "states_at_fermi_level_per_eV_per_atom": 0.19, "unenhanced_sommerfeld_coefficient_mJ_per_K2_per_mol_of_atoms": 0.45, "density_g_per_cm3": 6.96, "volume_Å3_per_atom": 18.53, "magnetic_order": "none", "dimensions_of_bonding": 3, "is_polar": false, "nearest_neighbours_Å": {"Ga–Ga": 2.43, "Cu–Ga": 2.55, "La–Ga": 3.34}, "neighbours": {"La": "16 Ga (8 at 3.34 and 8 at 3.36 Å)", "Cu": "8 Ga at 2.55 Å [cube]", "Ga1": "5 Ga (1 at 2.43 and 4 at 2.57 Å) and 4 La at 3.34 Å", "Ga2": "2 Cu at 2.55 Å, 7 Ga (1 at 2.55, 2 at 2.57 and 4 at 3.12 Å) and 2 La at 3.36 Å"}, "shortest_distances_of_other_pairs_Å": {"La–Cu": 3.82}, "lowest_mixture_of_other_formulas": [{"formula": "La2CuGa10", "space_group": "I4/mmm", "share_of_atoms": 0.812, "formation_energy_eV_per_atom": -0.487, "structure_is_by_analogy": true}, {"formula": "CuGa2", "space_group": "Fm-3m", "share_of_atoms": 0.188, "formation_energy_eV_per_atom": -0.099, "structure_is_by_analogy": true}], "energy_above_that_mixture_meV_per_atom": -19}, "structure": {"cell": {"a": 4.406, "c": 7.636}, "sites": [["La", "1a", 0, 0, 0], ["Cu", "1b", 0, 0, 0.5], ["Ga", "2h", 0.5, 0.5, 0.1589], ["Ga", "4i", 0, 0.5, 0.3328]], "relaxed_in": "r²SCAN", "before_relaxation": {"source": "a calculated one from the Alexandria database", "space_group": "P4/mmm", "cell": {"a": 4.439, "c": 7.763}, "sites": [["La", "1a", 0, 0, 0], ["Cu", "1b", 0, 0, 0.5], ["Ga", "2h", 0.5, 0.5, 0.1573], ["Ga", "4i", 0, 0.5, 0.3317]]}}, "notes_on_the_results": {"notes": ["The CuGa₂ in the mixture lies 21 meV per atom below a measured form, which is in space group P4/mmm (COD 1524302).", "The relaxed crystal is itself among the listed phases, one from Alexandria.", "No moments survive from a start with parallel spins.", "Its electrons could fill whole bands, but these overlap the next by at least 1.60 eV."]}, "run_times": {"relaxation_and_ground_state": ["The learned potential PET-MAD, first guess at the structure, which DFT may not use (8 atoms): 10 s on 4 vCPUs (Intel Xeon).", "r²SCAN single point, 4 runs (8 atoms): from 10 s (75 k-points, spin-polarised) to 18 s (576 k-points) on 4 vCPUs (AMD EPYC), summing to 54 s.", "r²SCAN relaxation (8 atoms, 294 k-points, 5 steps): 17 s on 4 vCPUs (AMD EPYC).", "r²SCAN single point with band energies (8 atoms, 294 k-points, bands at 160 k-points): 20 s on 4 vCPUs (AMD EPYC).", "Together these used 6.7 vCPU-minutes."]}}